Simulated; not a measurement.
{"formula": "ScAl3", "space_group": "Pm-3m", "property": "a structure, formation energy and energy above competing phases from up to four learned potentials", "method": {"name": "a look by learned potentials, starting from the crystal as relaxed in r²SCAN", "program": "UPET 0.3.1; MACE 0.3.16; ASE 3.30", "run_in": "the learned potential PET-MAD", "as_run": ["Learned potentials relaxed the crystal again, with its symmetry kept, so the structure and all values here come from their relaxations and not from DFT's. They give no moments and no gap. This is PET-MAD's structure."], "in_general": "Up to four learned potentials, and not DFT, relax the crystal, its elements and its likeliest competing phases: PET-MAD 1.6 and PET-OMATPES, which learned r²SCAN, and PET-OMat and MACE-MPA-0, which learned PBE. The first that suits it gives the values. None has dispersion or tells magnetic orders apart. For nine in ten dense, nonmagnetic crystals, volume was within 1% of r²SCAN's, and energy above competing phases within 25 meV per atom. ASE relaxes each structure, and our own scripts compare their energies. A gas is taken as a solid, with a fixed correction to r²SCAN's gas in the potentials that learned that functional."}, "notes": ["potential | learned from | space group | volume (Å³ per atom) | formation energy (eV per atom) | height above the lowest mixture (meV per atom) | height above the formula's lowest other listed structure (meV per atom)", "Fixed settings of the potentials' relaxations of a crystal and its competing phases, unless a run says otherwise: BFGS moves the atoms and the cell together, in steps of up to 0.15 Å, until the forces are under 0.003 eV/Å or ten energies in a row lie within 0.04 meV per atom. It stops after 300 steps, or fewer in a cell of over 20 atoms, and has then settled only if its energy moved by under 2 meV per atom in the last fifth of those steps."], "structure": {"cell": {"a": 4.086}, "sites": [["Sc", "1a", 0, 0, 0], ["Al", "3c", 0, 0.5, 0.5]], "relaxed_in": "r²SCAN", "starting_structure": "a calculated one from the Materials Project"}, "values": {"volume_in_a_learned_potential_at_its_own_relaxed_structure_in_Å³_per_atom": 17.2, "formation_energy_in_a_learned_potential_at_its_own_relaxed_structures_in_eV_per_atom": -0.477, "energy_above_competing_phases_in_a_learned_potential_at_its_own_relaxed_structures_in_meV_per_atom": -69}, "notes_on_the_results": {"notes": ["Learned potentials relaxed the crystal again, with its symmetry kept, so the structure and all values here come from their relaxations and not from DFT's. They give no moments and no gap. This is PET-MAD's structure.", "Relaxed ScAl₃: space group Pm-3m, 4 atoms in the primitive cell, 17.20 Å³ per atom, 3.04 g/cm³", "{\"group\": \"Pm-3m\", \"cell\": {\"a\": 4.098}, \"sites\": [[\"Sc\", \"1a\", 0, 0, 0], [\"Al\", \"3c\", 0, 0.5, 0.5]]}", "Neighbours: Sc has 12 Al at 2.90 Å [cuboctahedron]. Al has 4 Sc at 2.90 Å and 8 Al at 2.90 Å [cuboctahedron].", "PET-MAD | r²SCAN | Pm-3m | 17.20 | −0.477 | −69 | −30", "PET-OMATPES | r²SCAN | Pm-3m | 17.05 | −0.479 | −85 | −37", "PET-OMat | PBE | Pm-3m | 17.28 | −0.452 | −76 | −24", "MACE-MPA-0 | PBE | Pm-3m | 17.30 | −0.449 | −78 | −14", "Each potential's energies are on its own scale. It relaxed the elements too, and the listed phases that were likeliest to compete: 4 compounds of other formulas and one other structure of this formula. In PET-MAD the energy above these competing phases is −69 meV per atom, which is the height above the mixture.", "In PET-MAD, the lowest mixture is 60% ScAl₂ (from the Materials Project, space group Fd-3m) and 40% ScAl₇ (from Alexandria, space group Fm-3m), by atoms. In PET-OMATPES, it is 75% ScAl₂ (from the Materials Project, space group Fd-3m) and 25% elemental Al (space group Fm-3m), by atoms. In PET-OMat and MACE-MPA-0, it is 50% ScAl₂ (from the Materials Project, space group Fd-3m) and 50% ScAl₅ (from Alexandria, space group Cmmm), by atoms. In each potential, the formula's lowest other listed structure is ScAl₃ (structure by analogy, space group R-3m).", "Relaxing the crystal took 2 steps in PET-MAD, 2 steps in PET-OMATPES (from PET-MAD's result), 2 steps in PET-OMat and 2 steps in MACE-MPA-0."]}, "run_times": {"this_calculation": ["The learned potentials MACE-MPA-0, PET-MAD, PET-OMat and PET-OMATPES, relaxation in each, 10 runs: from 16 s (1 atom) to 46 s (12 atoms) on 4 vCPUs, summing to 5.1 min."]}}